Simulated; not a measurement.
{"formula": "YPt3Al2", "space_group": "P6_3/mmc", "property": "plasma frequency and Fermi velocity", "method": {"name": "r²SCAN", "program": "The DFT code and BoltzTraP2 26.3.1", "known_error": "In our tests on 28 metals, its plasma frequencies missed the measured ones by 13% in the median and were mostly too high, most of all in the magnets Fe and FeSn, at 1.7 and 2.6 times the measured."}, "notes": ["BoltzTraP2 interpolated the bands from 240 irreducible k-points. The sums over the Fermi surface are at 300 K, without spin–orbit coupling. The plasma frequency is Drude's, unscreened. All electrons are taken to have one mean free path λ, which isn't calculated. Correlations that make electrons heavier are left out."], "values": {"plasma_frequency_eV": 4.95, "rms_fermi_velocity_1e5_m_per_s": 7.62, "resistivity_times_mean_free_path_1e-16_ohm_m2": 16.0, "lowest_plasma_frequency_eV": 4.33, "highest_plasma_frequency_eV": 5.22, "resistivity_times_mean_free_path_along_best_axis_1e-16_ohm_m2": 14.7, "resistivity_times_mean_free_path_along_worst_axis_1e-16_ohm_m2": 19.3}, "structure": {"cell": {"a": 4.324, "c": 12.666}, "sites": [["Y", "2b", 0, 0, 0.25], ["Pt", "2a", 0, 0, 0], ["Pt", "4f", "1/3", "2/3", 0.1251], ["Al", "4f", "1/3", "2/3", 0.5757]], "relaxed_in": "r²SCAN", "starting_structure": "a calculated one from the Open Quantum Materials Database"}, "ground_state": {"method": "r²SCAN", "program": "dft", "energy_above_hull_meV_per_atom": 0, "magnetic_order": "none"}, "notes_on_the_results": {"notes": ["The plasma frequency is 5.22 eV in the ab plane and 4.33 along c, with a root mean square of 4.95. On their own k-mesh, these sums have 0.28 states per eV and atom at the Fermi level.", "The resistivity times λ is 14.7 × 10⁻¹⁶ Ω m² in the ab plane and 19.3 along c, with a harmonic mean of 16.0."]}, "run_times": {"this_property": ["r²SCAN single point with band energies (12 atoms, 324 k-points, bands at 48 k-points): 30 s on 4 vCPUs (AMD EPYC).", "r²SCAN single point with band energies, 3 runs (12 atoms, 324 k-points): from 10 s (bands at 108 k-points) to 19 s (bands at 320 k-points) on 16 vCPUs (AMD EPYC), summing to 41 s.", "BoltzTraP2, band interpolation and Boltzmann transport, 3 runs (12 atoms, 7 bands): from 9 s (108 irreducible k-points) to 15 s (240 irreducible k-points) on 4 vCPUs (AMD EPYC), summing to 34 s.", "r²SCAN single point with band energies (12 atoms, 324 k-points, bands at 320 k-points): 16 s on 16 vCPUs (AMD EPYC).", "Together these used 19 vCPU-minutes."]}}